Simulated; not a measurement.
{"formula": "MoPt2Zn", "space_group": "P4/mmm", "property": "relaxed structure and formation energy", "method": {"name": "r²SCAN", "program": "our DFT code", "known_error": "On alloys and other crystals with few anions or none in our tests, it missed measured formation enthalpies by 0.05 eV per atom and volumes by 1.5% on average. Its competing phases and elements may have used any of our builds. Put on one zero, their energies agreed within 0.13 meV per atom in nine of ten, but about one magnetic run in fifty ended in another state."}, "notes": ["A learned potential took the relaxation's first steps, and DFT finished it. No distortion of lower symmetry was looked for, except any that an order of spins or orbitals brings, so the crystal may be unstable against one.", "The values with spin–orbit coupling rest on a further run, with no atom moved and the spins started along c. All the others leave it out. In our tests on six compounds, our DFT code and VASP differed by 0.01 eV per atom on average in the coupling's effect on the formation energy.", "The hull is built from a list of measured and predicted phases of these elements, in the same method. Most of those were relaxed by a learned potential and then loosely by DFT, which in a few left the potential's cell as it was.", "In our tests the cohesive energies of 22 transition metals missed by 0.4 eV per atom on average, and a compound carries its elements' errors in proportion.", "The states at the Fermi level are averaged over about 0.1 eV.", "The formation energy is relative to bcc Mo, fcc Pt and hcp Zn.", "Our list of phases has no other structure of this formula, so none was compared."], "caution": "Some of these results are doubtful; see the notes after them.", "values": {"formation_energy_eV_per_atom": -0.466, "energy_above_hull_meV_per_atom": 24, "cohesive_energy_eV_per_atom": 5.08, "band_gap_eV": 0.0, "states_at_fermi_level_per_eV_per_atom": 0.48, "unenhanced_sommerfeld_coefficient_mJ_per_K2_per_mol_of_atoms": 1.14, "density_g_per_cm3": 15.58, "volume_Å3_per_atom": 14.69, "magnetic_order": "antiferromagnetic", "kind_of_order_is_decided_in_this_method": false, "net_moment_μB_per_formula_unit": 0.0, "formation_energy_with_spin_orbit_eV_per_atom": -0.448, "band_gap_with_spin_orbit_eV": 0.0, "states_at_fermi_level_with_spin_orbit_per_eV_per_atom": 0.47, "dimensions_of_bonding": 3, "is_polar": false, "nearest_neighbours_Å": {"Pt–Zn": 2.71, "Mo–Pt": 2.77}, "neighbours": {"Mo": "8 Pt at 2.77 Å and 4 Mo at 2.77 Å [cuboctahedron]", "Pt": "4 Zn at 2.71 Å, 4 Mo at 2.77 Å and 4 Pt at 2.77 Å [cuboctahedron]", "Zn": "8 Pt at 2.71 Å and 4 Zn at 2.77 Å [cuboctahedron]"}, "shortest_distances_of_other_pairs_Å": {"Mo–Zn": 3.82}, "lowest_mixture_of_other_formulas": [{"formula": "MoPt", "space_group": "Pmma", "share_of_atoms": 0.5, "formation_energy_eV_per_atom": -0.348, "structure_is_from": "the Materials Project"}, {"formula": "PtZn", "space_group": "P4/mmm", "share_of_atoms": 0.5, "formation_energy_eV_per_atom": -0.632, "structure_is_from": "the Materials Project"}], "energy_above_that_mixture_meV_per_atom": 24}, "structure": {"cell": {"a": 2.773, "c": 7.641}, "sites": [["Mo", "1a", 0, 0, 0], ["Pt", "2h", 0.5, 0.5, 0.2556], ["Zn", "1b", 0, 0, 0.5]], "relaxed_in": "r²SCAN", "before_relaxation": {"source": "a calculated one from the Alexandria database", "space_group": "P4/mmm", "cell": {"a": 2.792, "c": 7.732}, "sites": [["Mo", "1a", 0, 0, 0], ["Pt", "2h", 0.5, 0.5, 0.2538], ["Zn", "1b", 0, 0, 0.5]]}}, "notes_on_the_results": {"notes": ["The magnetic order is undecided, since the lowest states are too close to rank with confidence. Only some starts reach its moments, and DFT often gives such a metal moments that the real one lacks, so this one's may not be real."]}, "run_times": {"relaxation_and_ground_state": ["The learned potential PET-MAD, first guess at the structure, which DFT may not use (4 atoms): 9 s on 4 vCPUs (Intel Xeon).", "Our DFT code, r²SCAN single point, 14 runs: from 5 s (4 atoms, 648 k-points, light settings) to 23 s (8 atoms, 400 k-points, spin-polarised, light settings) on 4 vCPUs (AMD EPYC), summing to 2.3 min.", "Our DFT code, r²SCAN single point (8 atoms, 1,728 k-points, spin-polarised): 13 s on 16 vCPUs (AMD EPYC).", "Our DFT code, r²SCAN relaxation, 4 runs (4 atoms, 845 k-points, spin-polarised): from 18 s (5 steps) to 22 s (6 steps) on 4 vCPUs (AMD EPYC), summing to 80 s.", "Our DFT code, r²SCAN relaxation, 4 runs: from 13 s (8 atoms, 384 k-points, spin-polarised, 5 steps) to 28 s (8 atoms, 1,728 k-points, spin-polarised, 4 steps) on 16 vCPUs (AMD EPYC), summing to 69 s.", "Our DFT code, r²SCAN single point with band energies (8 atoms, 1,728 k-points, bands at 175 k-points, spin-polarised): 24 s on 16 vCPUs (AMD EPYC).", "Our DFT code, r²SCAN single point with density of states (8 atoms, 144 k-points, 1,152-point k-mesh for the density of states, spin-polarised): 26 s on 4 vCPUs (AMD EPYC).", "Our DFT code, r²SCAN+SOC single point with density of states (8 atoms, 144 k-points, 1,152-point k-mesh for the density of states): 18 s on 16 vCPUs (AMD EPYC).", "Together these used 50 vCPU-minutes."]}}